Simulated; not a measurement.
{"formula": "CsGd2Ag3Se5", "space_group": "Cmcm", "property": "Mössbauer parameters", "of": {"nucleus": "155Gd"}, "method": {"name": "r²SCAN+rVV10", "program": "dft", "known_error": "In our tests its isomer shifts missed 17 measured ones by 0.02 mm/s on average, of a range of 0.7."}, "notes": ["The parameters are for atoms at rest. Velocities are for the γ ray of 86.5 keV. The coupling is eQVzz, for the ground level's tabulated quadrupole moment Q of +1270 mb (Stone, IAEA, INDC(NDS)-0833, 2021).", "The isomer shift is against a source in SmPd₃, from the density at the nucleus by a straight line that is fitted to the measured shifts of 17 sites. Thirteen of those sites are in closely related silicides, and none is in an oxide. In our tests on three metals, Vzz was 0.4 to 1.6 times the measured one.", "Spin–orbit coupling is left out, which can move the gradients at and beside Gd. In our tests it moved some heavy elements' by next to nothing, and Bi's in Bi₂Se₃ by over half.", "The gradients are those of the magnetic state, whose order, uneven filling of the orbitals or slight distortion can give a site a gradient or an asymmetry that the structure's symmetry forbids.", "Where the asymmetry is near 1, the signs and Vzz's axis say little.", "The remaining notes are on the crystal's structure and ground state.", "The gap in r²SCAN+rVV10 is typically 20 to 30% too narrow, by our tests.", "r²SCAN+rVV10 can choose the wrong magnetic order, or give one to a crystal that really has none."], "structure": {"cell": {"a": 4.292, "b": 15.385, "c": 17.515}, "sites": [["Cs", "4c", 0, 0.0611, 0.25], ["Ag", "4c", 0, 0.3437, 0.25], ["Ag", "8f", 0, 0.4174, 0.5396], ["Gd", "8f", 0, 0.1929, 0.5952], ["Se", "4c", 0, 0.7468, 0.25], ["Se", "8f", 0, 0.1797, 0.07], ["Se", "8f", 0, 0.4326, 0.1171]], "relaxed_in": "r²SCAN+rVV10", "starting_structure": "a measured one from the Crystallography Open Database"}, "values": {"sites": {"Gd": {"isomer_shift_mm_per_s": 0.56, "quadrupole_coupling_mm_per_s": -2.07, "Vzz_1e21_V_per_m2": -4.69, "asymmetry": 0.94, "Vzz_axis": "towards a neighbouring Se"}}}, "ground_state": {"method": "r²SCAN+rVV10", "program": "dft", "energy_above_hull_meV_per_atom": 0, "magnetic_order": "antiferromagnetic"}, "notes_on_the_results": {"notes": ["No hyperfine field is given, since in our tests at Eu and Gd its contact part was 3 to 8 times the whole measured field."]}, "run_times": {"this_property": ["r²SCAN+rVV10 single point with electric field gradients (44 atoms, 48 k-points, spin-polarised): 4.3 min on 16 vCPUs (AMD EPYC)."]}}